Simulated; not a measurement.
{"formula": "NdBr3", "space_group": "Cmcm", "property": "orbital make-up of the electronic states", "method": {"name": "r²SCAN+rVV10, with Löwdin's projections of the states", "program": "our DFT code", "known_error": "In our tests on 61 crystals, our DFT code and VASP agreed within 0.05 eV on a centre and 1 point on a share nine times in ten, but another choice of orbitals often changes a share by 10 to 60% of itself, and typically moves a centre by 0.1 eV, or by 0.3 for an early metal's d and 0.7 for a metal's p."}, "notes": ["Our DFT code projects the states on free atoms' orbitals, made orthogonal by Löwdin's method, and our own script averages over energy, so counts and shares are approximate.", "A shell's centre is the mean energy of the middle 80% of its filled states, over all its element's atoms, and its marks are the means around their 10% and 90% points. Its count includes its share of the bonds, so a formally empty shell has one too.", "Energies are from the valence-band top, and states are counted down to −17 eV. A shell may have gaps between its marks, so its centre is a mean and needn't be a level. Weight in a distant band can pull a mark far out, and the centre too.", "The shares of the highest filled and the lowest empty state are means over any states that are degenerate with them. Those within 0.3 eV can differ, since a flatter band nearby can outweigh that state.", "The rest of the states lies in shells that aren't named, such as most elements' outer s, or in no orbital, as between the atoms. Most metals' empty p shells aren't projected on, so their neighbours' counts and shares take in part of that weight.", "The d shell of Nd is wide enough to take in part of the neighbours' states, so its weight in the filled states can be too high.", "These states are calculated without spin–orbit coupling, which would split Br 4p.", "The remaining notes are on the crystal's structure and ground state.", "Nd is calculated as trivalent, with its 4f electrons held in the core, so their moment and levels are left out. Its PAW file is pslibrary's, regenerated with an added f projector that was set by agreement with VASP.", "The gap in r²SCAN+rVV10 is usually too narrow, but the 4f levels that are left out, above all Pr's and Tb's, can really lie inside a wide gap, and make the real one narrower still."], "structure": {"cell": {"a": 4.113, "b": 12.658, "c": 9.165}, "sites": [["Nd", "4c", 0, 0.2433, 0.25], ["Br", "4c", 0, 0.5801, 0.25], ["Br", "8f", 0, 0.1447, 0.5648]], "relaxed_in": "r²SCAN+rVV10", "starting_structure": "a calculated one from the Materials Project"}, "values": {"filled_shells": {"Nd 5d": {"electrons_per_atom": 1.7, "centre_eV": null, "lower_mark_eV": null, "upper_mark_eV": -1.1}, "Br 4p": {"electrons_per_atom": 5.3, "centre_eV": -1.83, "lower_mark_eV": -3.3, "upper_mark_eV": -0.6}}, "shares_within_0.3_eV_of_the_valence_band_top_percent": {"Br 4p": 97, "Nd 5d": 1, "the rest": 1}, "shares_within_0.3_eV_of_the_conduction_band_bottom_percent": {"Nd 5d": 82, "Br 4p": 12, "the rest": 6}, "shares_of_the_highest_filled_state_percent": {"Br 4p": 98, "Nd 5d": 1, "the rest": 1}, "shares_of_the_lowest_empty_state_percent": {"Nd 5d": 82, "Br 4p": 12, "the rest": 6}}, "ground_state": {"method": "r²SCAN+rVV10", "program": "our DFT code", "energy_above_hull_meV_per_atom": 0, "magnetic_order_without_4f_moments": "none"}, "notes_on_the_results": {"notes": ["Part of Nd 5d lies far down, among the s bands, which pull its lower mark down to −12.1 eV, and can pull its centre too, which comes out at −3.11 eV, so neither is given as a value."]}, "run_times": {"this_property": ["Our DFT code, r²SCAN+rVV10 single point with density of states (8 atoms, 147 k-points, 1,176-point k-mesh for the density of states): 23 s on 16 vCPUs (AMD EPYC)."]}}